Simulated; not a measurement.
{"material": "amorphous Si₃₈Ba₃₅B₂₇ oxynitride with 19% N", "nominal_atomic_percent": {"B": 11.33, "Ba": 14.68, "N": 11.03, "O": 47.02, "Si": 15.94}, "how_its_cells_were_made": "The learned potential PET-MAD-S 1.6 cooled 6 melts of about 100 atoms (starting temperature 4100 to 4500 K) at 110 to 120 K/ps, with its pressure corrected to DFT's, to 45% of their starting temperature, and then to 300 K in a few ps. VASP, in r²SCAN+rVV10 without spin, then relaxed each glass's atoms and volume at 0 K. Springs kept the hot anions from pairing. So fast a quench leaves more disorder than a real glass has, and the composition may really crystallise or unmix.", "caution": "Some of these results are doubtful; see the notes after them.", "cell": "Number 5 of 6. One cell's values scatter about the glass's.", "atoms_in_the_cell": {"B": 13, "Ba": 14, "N": 11, "O": 47, "Si": 15}, "structure": {"method": "A learned potential's quench, last relaxed in r²SCAN+rVV10 by our DFT code.", "cubic_cell_side_angstrom": 11.548, "positions_angstrom": {"B": [[0.83, 4.02, 1.88], [3.5, 4.53, 9.94], [6.73, 2.0, 0.53], [3.86, 0.03, 3.85], [10.33, 9.08, 0.01], [0.63, 7.59, 4.72], [5.65, 7.65, 6.85], [5.67, 7.18, 10.82], [3.72, 8.95, 4.01], [4.25, 2.16, 8.05], [7.11, 8.62, 6.18], [4.3, 6.55, 3.86], [8.05, 2.89, 2.43]], "Ba": [[4.98, 10.0, 1.31], [6.82, 4.49, 5.53], [9.34, 8.65, 3.3], [2.52, 1.42, 1.2], [1.82, 7.28, 1.22], [3.68, 9.14, 9.09], [1.33, 0.84, 8.62], [3.12, 3.31, 4.83], [5.88, 4.81, 1.22], [10.21, 1.4, 11.38], [7.64, 2.98, 8.87], [0.96, 10.75, 4.12], [7.27, 0.25, 5.13], [9.65, 6.68, 6.82]], "N": [[1.21, 4.34, 3.12], [3.16, 5.42, 8.82], [3.67, 10.19, 4.29], [0.04, 3.16, 9.53], [10.23, 4.3, 4.74], [5.03, 0.33, 3.1], [5.21, 1.77, 8.86], [6.86, 2.12, 1.99], [3.71, 7.68, 3.54], [0.53, 3.7, 0.65], [7.97, 4.24, 2.84]], "O": [[1.48, 7.51, 8.18], [8.1, 9.23, 5.61], [9.37, 8.18, 0.44], [7.2, 8.5, 1.92], [9.59, 4.54, 8.08], [5.74, 2.46, 4.52], [8.49, 6.37, 4.45], [1.69, 10.03, 7.52], [2.82, 0.91, 4.06], [11.19, 2.82, 6.85], [0.41, 8.39, 5.87], [5.86, 4.74, 7.84], [10.77, 8.87, 8.05], [0.86, 0.01, 11.09], [8.59, 2.45, 5.99], [7.0, 7.25, 6.67], [5.76, 1.09, 11.55], [5.49, 7.05, 9.46], [4.3, 2.97, 2.34], [11.39, 9.32, 0.83], [0.65, 8.15, 3.53], [4.8, 5.41, 4.02], [1.88, 8.99, 10.84], [3.27, 2.43, 7.3], [10.53, 11.51, 8.4], [8.34, 9.84, 8.65], [7.34, 9.64, 11.14], [3.64, 0.06, 10.44], [7.02, 7.02, 11.24], [10.75, 1.62, 4.6], [0.96, 5.7, 10.22], [0.6, 6.23, 4.97], [0.55, 5.15, 7.69], [10.2, 9.79, 10.42], [4.59, 6.95, 7.23], [2.6, 3.71, 10.6], [9.28, 2.2, 2.39], [11.42, 0.74, 2.23], [8.17, 0.48, 10.12], [10.48, 5.84, 2.84], [5.91, 10.83, 9.48], [7.39, 2.91, 11.35], [9.28, 11.29, 3.54], [2.19, 10.28, 1.55], [4.81, 4.67, 10.21], [5.75, 9.0, 6.46], [4.68, 7.48, 0.12]], "Si": [[4.87, 5.75, 8.58], [9.13, 5.16, 3.61], [1.56, 5.97, 8.68], [11.52, 5.12, 3.94], [7.5, 10.63, 9.84], [0.75, 8.78, 7.43], [5.43, 1.98, 2.99], [7.72, 8.3, 0.44], [10.16, 1.04, 3.16], [0.94, 4.05, 10.62], [9.98, 10.12, 8.82], [1.25, 10.15, 0.22], [5.09, 0.63, 10.09], [11.07, 3.89, 8.11], [10.11, 2.78, 5.58]]}}, "density": {"method": "The volume that VASP's r²SCAN+rVV10 gave after the learned potential's quench.", "known_error": "It was 4% from the measured density (root mean square) in 45 oxide glasses and dense films.", "g_per_cm3": 3.66}, "thermal_conductivity": {"method": "Calculated by the harmonic theory of Allen and Feldman, in r²SCAN+rVV10 without spin, by our plane-wave PAW DFT code. That relaxed the cell's atoms again at its volume, to 0.003 eV/Å, and found its force constants by perturbation theory, at 500 eV and Γ. They were interpolated to 4×4×4 wavevectors, with the long-ranged forces of the Born charges. A mode's diffusivity sums its couplings to the others by the heat flux, and we gave that sum's delta function a Gaussian's standard deviation of 1.3 meV, which is four spacings of the lower half of the modes. The modes have Bose–Einstein statistics, and the structure is frozen at every temperature. Anharmonicity, the long free paths of sound waves, any electrons' heat and a film's interfaces are left out.", "known_error": "It usually reads low, and it failed its check on films. For about 55 bulk oxide glasses at room temperature, it gave a median 0.8 of the measured value, and 0.65 to 1.1 for eight in ten. About a quarter of those were measured as diffusivities, which we multiplied by our own heat capacities. For 19 oxide and nitride films the median was 0.8 too, but that range was 0.5 to 1.6, and it predicted the changes between one laboratory's films no better than assuming none. In–Zn and In–Ga–Zn oxides read 0.45 to 0.75, and no oxide of Hf or Zr could be checked. Other temperatures are nearly unchecked, and the cold values can be much lower still, as Si₃N₄'s was at 100 K.", "cautions": ["Some of these results are doubtful; see the notes after them."], "at_300_k_w_per_m_k": 0.425, "along_x_y_and_z_at_300_k_w_per_m_k": [0.455, 0.402, 0.417], "by_temperature_w_per_m_k": {"100 K": 0.277, "150 K": 0.336, "200 K": 0.375, "250 K": 0.403, "300 K": 0.425, "400 K": 0.454, "500 K": 0.473, "600 K": 0.486}, "notes_on_the_results": {"cautions": ["In this cell, some interpolated modes away from Γ are imaginary, and are left out."]}}, "dielectric_response": {"method": "Perturbation theory in r²SCAN+rVV10 by our DFT code, on a shifted 2×2×2 mesh, with the ions' part from the harmonic modes at Γ. One soft mode can dominate that part in a cell.", "known_error": "These weren't themselves checked against measurements. In 356 oxide cells both constants were a median 2% above those of a method in VASP, whose static constant erred by about 25% against measured oxides. That one was 1.6 to 1.8 times too high for five of nine films with much La or Zr, and only 0.4 to 0.6 of the four highest measured constants, those of Nb₂O₅, SrTa₂O₆, LaLuO₃ and a bismuth borate.", "electronic_dielectric_constant": 2.82, "static_dielectric_constant": 10.0, "mean_born_charges_e": {"B": 1.88, "Ba": 2.63, "N": -2.06, "O": -1.81, "Si": 3.09}}, "notes_on_the_results": {"caution": ["In this cell, as last relaxed in r²SCAN+rVV10 by our DFT code, boron has only two neighbours within 2 Å at 4 of 13 sites. The learned potential's fast quench often leaves such atoms, which a real glass needn't have. In r²SCAN+rVV10, cells with them typically have a harmonic mode at 1,800 to 2,100 cm⁻¹, which cells without them lack."]}, "run_times": ["r²SCAN+rVV10 relaxation, perturbation theory with a field and Allen–Feldman sums in our DFT code (100 atoms): 494 s on 16 vCPUs (AMD EPYC)."]}